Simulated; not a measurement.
{"formula": "La6SiSb2S3", "space_group": "C2/m", "property": "electric field gradients and quadrupole couplings", "method": {"name": "r²SCAN+rVV10", "program": "dft", "known_error": "In our tests on 74 crystals, 83 quadrupole couplings of various elements lay typically 10% from the measured ones, and within 25% four times in five, though small ones can be far off."}, "notes": ["The gradients are for atoms at rest. Vzz is the tensor's principal value of largest size. A coupling is the size of eQVzz/h, for the isotope's tabulated quadrupole moment Q (Stone, IAEA, INDC(NDS)-0833, 2021). A site's number counts its element's sites in the structure's order.", "Spin–orbit coupling is left out, which can move the gradients at and beside Sb. In our tests it moved some heavy elements' by next to nothing, and Bi's in Bi₂Se₃ by over half."], "caution": "Some of these results are doubtful; see the notes after them.", "structure": {"cell": {"a": 18.92, "b": 4.377, "c": 8.692, "beta": 102.17}, "sites": [["La", "4i", 0.1643, 0, 0.0696], ["La", "4i", 0.1609, 0, 0.5945], ["La", "4i", 0.5036, 0, 0.7568], ["Si", "2a", 0, 0, 0], ["Sb", "4i", 0.3324, 0, 0.6649], ["S", "2c", 0, 0, 0.5], ["S", "4i", 0.3325, 0, 0.166]], "relaxed_in": "r²SCAN+rVV10", "starting_structure": "a guess, made by putting other elements into a known structure and scaling its cell"}, "values": {"sites": {"La1": {"Vzz_1e21_V_per_m2": 2.03, "asymmetry": 0.22, "isotope": "139La", "quadrupole_coupling_size_MHz": 10.1, "highest_NQR_line_MHz": 2.15}, "La2": {"Vzz_1e21_V_per_m2": 2.14, "asymmetry": 0.45, "isotope": "139La", "quadrupole_coupling_size_MHz": 10.7, "highest_NQR_line_MHz": 2.24}, "La3": {"Vzz_1e21_V_per_m2": 2.28, "asymmetry": 0.35, "isotope": "139La", "quadrupole_coupling_size_MHz": 11.3, "highest_NQR_line_MHz": 2.4}, "Si": {"Vzz_1e21_V_per_m2": -0.4, "asymmetry": 0.89}, "Sb": {"Vzz_1e21_V_per_m2": 1.96, "asymmetry": 0.66, "Vzz_axis": "at 50° to its shortest bond (to La)", "isotope": "121Sb", "quadrupole_coupling_size_MHz": 25.8, "highest_NQR_line_MHz": 7.22}, "S1": {"Vzz_1e21_V_per_m2": -1.59, "asymmetry": 0.5, "isotope": "33S", "quadrupole_coupling_size_MHz": 2.66, "highest_NQR_line_MHz": 1.38}, "S2": {"Vzz_1e21_V_per_m2": -1.34, "asymmetry": 0.41, "isotope": "33S", "quadrupole_coupling_size_MHz": 2.24, "highest_NQR_line_MHz": 1.15}}}, "ground_state": {"method": "r²SCAN+rVV10", "program": "dft", "energy_above_hull_meV_per_atom": 56, "magnetic_order": "none"}, "notes_on_the_results": {"notes": ["At Sb, a coarser mesh of k-points changes the gradient by 6%.", "By Löwdin's projections, Sb's p orbital along the axis of Vzz holds 1.29 electrons, and the two across it 1.28 each on average. These counts move charge from anions to cations, so they compare only between sites with like neighbours, and to about 0.03 electron. In our tests an imbalance of under 0.2 electron followed the gradient poorly.", "At La1, La2, La3, Si, S1 and S2, a coarser mesh of k-points may change the gradient by up to a quarter, or by 0.04 × 10²¹ V/m² where it is small.", "Where the asymmetry is near 1, Vzz's sign and axis say little."]}, "run_times": {"this_property": ["r²SCAN+rVV10 single point with electric field gradients, 2 runs (12 atoms): 17 s (288 k-points) and 27 s (648 k-points) on 16 vCPUs (AMD EPYC).", "r²SCAN+rVV10 single point (12 atoms, 288 k-points): 26 s on 16 vCPUs (AMD EPYC).", "Together these used 19 vCPU-minutes."]}}